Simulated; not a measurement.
{"formula": "Ba2CaTe3", "space_group": "P-3m1", "property": "point defect", "of": {"defect": "La on Ba's site"}, "method": {"name": "DD-RSH-CAM supercell at one k-point, with the atoms held where r²SCAN+rVV10 left them after a search in PBEsol, and corrected for its size", "program": "VASP 6.6.1, with our DFT code for the band gap and the permittivities, and pydefect 0.10.1 for the correction", "known_error": "Seventeen donors' levels were 0.19 eV from measured ones on average, but the six deeper than 0.1 eV were 0.4 off and the worst 1.7."}, "notes": ["Charges from +1 to −3 were calculated, in a supercell of 48 atoms whose images lie 9.6 Å apart. There, at one mean-value k-point, away from Γ, VASP relaxed 20 defect structures with PBEsol, and then, with r²SCAN+rVV10, the best at each charge that the defect held. A relaxation stops, often at its first step in the second functional, once it is predicted to gain under 4 meV more in the first or 8 meV in the second, and that gain is counted. One that runs out of steps may have up to 50 meV left. The size correction (after Kumagai and Oba) uses a static permittivity of 11.4 to 11.5 by axis.", "The exact exchange is cut off at 7.7 Å, the radius of a sphere of the supercell's volume, but the nearest images lie only 9.6 Å apart. A bond's or an ion's electrons spread over an Å or two, so they partly exchange with their own copies, which lowers the valence band, and can put a level in DD-RSH-CAM too high in the gap by perhaps 0.2 eV.", "The remaining notes are on the crystal's structure and ground state.", "The gap in r²SCAN+rVV10 is typically 20 to 30% too narrow, by our tests.", "With spin–orbit coupling a gap in r²SCAN+rVV10 is usually too narrow, so it needn't be nearer the real one than the gap without."], "caution": "Some of these results are doubtful; see the notes after them.", "structure": {"cell": {"a": 4.797, "c": 11.804}, "sites": [["Ba", "2d", "1/3", "2/3", 0.3227], ["Ca", "1a", 0, 0, 0], ["Te", "1b", 0, 0, 0.5], ["Te", "2d", "1/3", "2/3", 0.8551]], "relaxed_in": "r²SCAN+rVV10", "starting_structure": "a calculated one from the Open Quantum Materials Database"}, "values": {"stable_charges": null, "transition_levels": null}, "ground_state": {"method": "r²SCAN+rVV10", "program": "our DFT code", "energy_above_hull_meV_per_atom": 24, "magnetic_order": "none"}, "notes_on_the_results": {"notes": ["VASP then ran DD-RSH-CAM on six of the defect's structures and on the perfect cell, with the atoms held. Those are the states that were stable in r²SCAN or might become so, with any other spin that lay lowest in PBEsol but that neither of the two could hold, and the hybrid hasn't tested any other charge. The valence-band top is the perfect cell's highest level, moved by r²SCAN's step from its k-point to the true top, and the gap of 2.6 eV is DD-RSH-CAM's by our DFT code. These values leave out spin–orbit coupling, which narrows the ground state's gap by 0.24 eV. DD-RSH-CAM's share of exact exchange falls from 100% at short range to 18% at long range, which is the inverse of the crystal's electronic permittivity, and is half way between at 0.4 Å.", "Its levels in DD-RSH-CAM aren't settled, since not every run finished soundly.", "Counting from the valence-band top, the study from r²SCAN+rVV10's energies, in HSE06's gap of 2.2 eV, has (+1/0) at 2.09 eV. That puts (+1/0) 0.09 eV below HSE06's conduction-band bottom. Not all of that study's levels are settled.", "These further numbers aren't settled. By DD-RSH-CAM's own states, at +1, 0, −1 and −2, (+1/0) lies 0.14 eV below the conduction-band bottom."]}, "run_times": {"this_property": ["Our DFT code, r²SCAN DFPT permittivity and Born charges with their ground state (6 atoms, 72 k-points, further k-points of its own for the field's response): 33 s on 4 vCPUs (Intel Xeon).", "Our DFT code, RPA@r²SCAN dielectric matrix at one q-point with its ground state (6 atoms, 4 k-points, 981 empty bands, 150 eV screening cutoff): 17 s on 16 vCPUs (Intel Xeon).", "Our DFT code, DD-RSH-CAM single point (6 atoms, 50 k-points): 50 s on 16 vCPUs (Intel Xeon).", "Our DFT code, DD-RSH-CAM's screened stand-in single point with band energies (6 atoms, 50 k-points, bands at 1 k-point): 78 s on 16 vCPUs (Intel Xeon).", "Our DFT code, r²SCAN single point, 2 runs (6 atoms): 6 s (50 k-points) and 13 s (243 k-points) on 4 vCPUs (AMD EPYC).", "Our DFT code, r²SCAN single point with band energies, 2 runs (6 atoms, 50 k-points): 10 s (bands at 20 k-points) and 15 s (bands at 52 k-points) on 4 vCPUs (AMD EPYC).", "Our DFT code, HSE06 single point with band energies (6 atoms, 50 k-points, bands at 1 k-point): 29 s on 16 vCPUs (AMD EPYC).", "Our DFT code, r²SCAN single point with band energies (6 atoms, 72 k-points, bands at 4 k-points): 6 s on 4 vCPUs (AMD EPYC).", "Our DFT code, r²SCAN DFPT Γ-point phonons, permittivity and Born charges with their ground state (6 atoms, 72 k-points, further k-points of its own for the field's response): 21 s on 16 vCPUs (AMD EPYC).", "pydefect, finite-size charge corrections, 32 runs: 2 to 5 s each on 4 vCPUs, summing to 80 s.", "Its runs, timed or not, include those on the perfect crystal, and the semilocal search for the defect's structures."]}}